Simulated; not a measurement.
{"layers_of": "Br", "formula": "Br", "series": "Only the coverage changes.", "face": "D0₂₃-ZrAl₃(110)", "about": "Part of a network of reactions for the thermal atomic layer deposition of ZrAl3 on itself. The slab was cut from the crystal at rev-vdW-DF2's lattice (a = 4.007, c = 17.296 Å), and is 8.6 Å thick, with its lowest 57% of atoms held and Al outermost. In rev-vdW-DF2 it had the lowest surface energy of 26 endings of 5 low-index faces that aren't polar, each in its smallest cell, at chemical potentials midway between those of the film's equilibria with its two neighbouring solids. In rev-vdW-DF2's tests of this slab with Cl, CO and an adatom, a finer k-mesh than the energies' moved an energy of adsorption by up to 0.03 eV (1.9%), a wider cell (where the site was the same) by 0.01 eV (0.7%), and more held layers by 0.05 eV (3.6%), where the percentages are of those energies' mean size. The film is taken to be this form of the crystal, though it may grow in another, or be amorphous.", "method": "Plane-wave PAW DFT in our DFT code. rev-vdW-DF2 made the structures and vibrations, from starts that learned potentials proposed, and r²SCAN+rVV10, optB88-vdW and RPBE are single points on those structures. optB88-vdW is close kin to rev-vdW-DF2, so their agreement shows little. RPBE has no dispersion, so it binds large fragments too weakly, to the slab and to each other. A star marks what is adsorbed. Energies are electronic, with no zero-point energy unless they say so. PET-MAD ran with D3 dispersion. The slab is Al66Zr18, with its lowest 48 atoms held, in a cell of 1.47 nm² by 25 Å, with a dipole correction. Its k-mesh is 2×2 shifted for structures and 3×3 shifted for energies, which are extrapolated from a Gaussian smearing of 0.2 eV. Each energy had a search for lower electronic states. rev-vdW-DF2's also tested for a magnet, and the other methods have spin only where it found one. Each layer is the lowest that was found with every copy whole and touching the slab, and with no atom of the slab over about 1.8 Å from its site. It has to repeat with the cell, so an order that doesn't fit is missed. Copies may not come within bonding distance, of about 1.25 single bonds, except by metal, Si or B atoms, or as bare P. Nothing here tests a layer against breaking up, or against a compound of the film.", "known_errors": ["Against 9 binding energies of H, O and small molecules on Ru, Rh and Ir, derived from measurements, the mean absolute error was 0.33 eV (29% of the mean size) in rev-vdW-DF2, 0.49 (43%) in r²SCAN+rVV10, 0.33 (29%) in optB88-vdW and 0.29 (25%) in RPBE. In rev-vdW-DF2, all of them were too strong. RPBE's error is mostly that of NH₃ and two alkanes, which it binds too weakly or not at all. In rev-vdW-DF2, 7 differences between them of over 0.2 eV (0.61 on average) were 25% off, and 100% had the right sign. So rev-vdW-DF2 missed our pass mark (0.2 eV and 25%, with differences under 50% off and 85% right in sign). Trends between faces are barely tested. No measured case had a halogen, a precursor or a large ligand, or was on Mo or a compound.", "Against the 7 densest layers seen in vacuum on Ru and Rh, the mean absolute error was 0.10 of a layer (17% of the mean size) in rev-vdW-DF2, 0.14 (23%) in r²SCAN+rVV10, 0.10 (17%) in optB88-vdW and 0.08 (14%) in RPBE. Ours end where one more molecule binds by under 30 kT, partly at assumed temperatures, and Cl's and Br's were 56% and 31% too dense in rev-vdW-DF2, though slow sticking may limit the measured ones. Against 2 measured falls of binding with coverage on Ru, the mean absolute error was 0.18 eV (41% of the mean size) in rev-vdW-DF2, 0.15 (34%) in r²SCAN+rVV10, 0.18 (40%) in optB88-vdW and 0.07 (16%) in RPBE. So rev-vdW-DF2 met our pass mark (20% in the layers, and 0.2 eV and 50% in the falls). No measured case was of a large ligand, or on Mo or a compound.", "For 42 random fragments and faces, a search twice as long from another seed differed by 0.010 eV a copy on average over 216 counts (4% of their mean change with coverage), and 0.24 at worst, where no atom of the slab had moved by over 0.8 Å. Where one had, it was 0.037 eV a copy on average over 69 counts (11% of their mean change with coverage), and 0.23 at worst.", "In 54 random cases with no spin in the narrower cells, VASP's r²SCAN+rVV10 gave the changes in a copy's mean energy with coverage within 0.011 eV of this program's on average (2.4% of their mean size), and 0.05 eV at worst."], "search": "At each count the learned potential PET-MAD began 64 to 80 relaxations, of ordered and random arrangements and of changes to the lowest. Another learned potential also ranked the lowest, with short anneals. DFT relaxed up to 4 of each count, and a lower one may exist.", "reaction": "½ Br2(g) → Br*", "how_to_read": "A further copy's energy is the mean for those added since the row before. Structures have z from the clean slab's highest atom. Only the last listed copy vibrates, with everything else still, and it needn't be a typical one.", "clean_face_in_rev-vdW-DF2": {"sides_Å": [[12.13, 0.0], [-0.21, 12.12]], "repeats_of_its_smallest_cell": 3, "work_function_eV": 4.21, "highest_atoms_Å": "Zr 9.42 6.63 -1.50; Zr 5.44 2.59 -1.50; Zr 1.26 10.68 -1.50; Zr 10.65 1.44 -1.50; Zr 6.47 9.53 -1.50; Zr 2.50 5.49 -1.50; Al 0.51 3.47 -1.13; Al 8.45 11.56 -1.13; Al 4.48 7.51 -1.12; Al 7.44 4.61 -1.13; Al 3.46 0.57 -1.13; Al 11.41 8.65 -1.13; Al 4.97 5.06 0.00; Al 1.00 1.02 0.00; Al 8.94 9.10 0.00; Al 6.94 7.06 0.00; Al 2.97 3.02 0.00; Al 10.91 11.10 0.00; Al 12.02 6.06 -0.31; Al 8.05 2.02 -0.31; Al 3.87 10.10 -0.31; Al 10.03 4.04 -0.31; Al 5.85 12.12 -0.31; Al 1.88 8.08 -0.31"}, "layers": [{"copies": 1, "per_nm²": 0.7, "each_further_copy_eV": {"rev-vdW-DF2": -2.38, "r²SCAN+rVV10": -2.54, "optB88-vdW": -2.4, "RPBE": -2.1, "range": "0.44 eV, 19% of their mean size (0.16 eV without RPBE)", "signs": "agree"}, "in_rev-vdW-DF2": {"copies_by_their_bonds": {"Br to 2 Al": 1}, "bonds_to_the_slab_Å": {"Br–Al": "2.55"}, "mean_bader_charge_e": -0.82, "work_function_eV": 4.31, "largest_move_of_a_slab_atom_Å": 0.12, "the_last_copy's_wavenumbers_cm-1": "48 77 143", "structure_Å": "Br 5.96 6.06 2.08"}}, {"copies": 4, "per_nm²": 2.7, "each_further_copy_eV": {"rev-vdW-DF2": -2.25, "r²SCAN+rVV10": -2.41, "optB88-vdW": -2.28, "RPBE": -1.97, "range": "0.44 eV, 20% of their mean size (0.16 eV without RPBE)", "signs": "agree"}, "mean_of_all_copies_eV": {"rev-vdW-DF2": -2.28, "r²SCAN+rVV10": -2.44, "optB88-vdW": -2.31, "RPBE": -2.0}, "in_rev-vdW-DF2": {"copies_by_their_bonds": {"Br to 2 Al": 4}, "bonds_to_the_slab_Å": {"Br–Al": "2.53 to 2.57"}, "to_the_nearest_other_copy_Å": "4.34 to 5.12", "mean_bader_charge_e": -0.81, "work_function_eV": 4.61, "largest_move_of_a_slab_atom_Å": 0.12, "the_last_copy's_wavenumbers_cm-1": "47 77 147", "structure_Å": "Br 5.96 6.06 2.10; Br 9.90 10.14 2.08; Br 7.01 1.06 1.88; Br 1.99 2.02 2.10"}}, {"copies": 6, "per_nm²": 4.1, "each_further_copy_eV": {"rev-vdW-DF2": -1.96, "r²SCAN+rVV10": -2.09, "optB88-vdW": -2.01, "RPBE": -1.66, "range": "0.43 eV, 22% of their mean size (0.13 eV without RPBE)", "signs": "agree"}, "mean_of_all_copies_eV": {"rev-vdW-DF2": -2.18, "r²SCAN+rVV10": -2.33, "optB88-vdW": -2.21, "RPBE": -1.89}, "in_rev-vdW-DF2": {"copies_by_their_bonds": {"Br to 2 Al": 6}, "bonds_to_the_slab_Å": {"Br–Al": "2.53 to 2.57"}, "to_the_nearest_other_copy_Å": "4.35", "mean_bader_charge_e": -0.8, "work_function_eV": 4.79, "largest_move_of_a_slab_atom_Å": 0.12, "the_last_copy's_wavenumbers_cm-1": "40 65 139", "structure_Å": "Br 5.12 -1.05 1.89; Br 2.01 1.99 2.08; Br 9.96 10.08 2.08; Br 5.99 6.03 2.08; Br 9.09 2.99 1.89; Br 0.93 7.03 1.89"}}, {"copies": 8, "per_nm²": 5.4, "each_further_copy_eV": {"rev-vdW-DF2": -1.8, "r²SCAN+rVV10": -1.94, "optB88-vdW": -1.85, "RPBE": -1.32, "range": "0.62 eV, 36% of their mean size (0.14 eV without RPBE)", "signs": "agree"}, "mean_of_all_copies_eV": {"rev-vdW-DF2": -2.08, "r²SCAN+rVV10": -2.23, "optB88-vdW": -2.12, "RPBE": -1.74}, "in_rev-vdW-DF2": {"copies_by_their_bonds": {"Br to 2 Al": 4, "Br to 2 Al and 1 Zr": 2, "Br to 1 Al": 2}, "bonds_to_the_slab_Å": {"Br–Al": "2.36 to 2.66", "Br–Zr": "2.92 to 3.24"}, "to_the_nearest_other_copy_Å": "3.55 to 4.42", "mean_bader_charge_e": -0.78, "work_function_eV": 5.06, "largest_move_of_a_slab_atom_Å": 0.33, "the_last_copy_is_bonded": "Br to 1 Al", "the_last_copy's_wavenumbers_cm-1": "28 34 171", "structure_Å": "Br 9.01 3.04 1.86; Br 9.95 10.13 2.07; Br 1.73 2.01 2.09; Br 5.86 6.49 2.09; Br 5.12 3.08 1.46; Br 5.88 11.84 2.27; Br 2.32 9.63 1.43; Br 12.00 6.13 2.33"}}, {"copies": 10, "per_nm²": 6.8, "each_further_copy_eV": {"rev-vdW-DF2": -1.73, "r²SCAN+rVV10": -1.87, "optB88-vdW": -1.74, "RPBE": -1.16, "range": "0.71 eV, 44% of their mean size (0.14 eV without RPBE)", "signs": "agree"}, "mean_of_all_copies_eV": {"rev-vdW-DF2": -2.01, "r²SCAN+rVV10": -2.16, "optB88-vdW": -2.04, "RPBE": -1.63}, "in_rev-vdW-DF2": {"copies_by_their_bonds": {"Br to 2 Al": 5, "Br to 2 Al and 1 Zr": 3, "Br to 1 Al": 2}, "bonds_to_the_slab_Å": {"Br–Al": "2.37 to 2.61", "Br–Zr": "2.90 to 2.93"}, "to_the_nearest_other_copy_Å": "3.35 to 3.99", "mean_bader_charge_e": -0.77, "work_function_eV": 5.01, "largest_move_of_a_slab_atom_Å": 0.37, "the_last_copy_is_bonded": "Br to 2 Al", "the_last_copy's_wavenumbers_cm-1": "46 62 144", "structure_Å": "Br 1.52 2.50 2.13; Br 9.95 3.76 2.28; Br 4.15 10.18 2.28; Br 8.97 7.04 1.42; Br 7.33 0.75 1.83; Br 4.96 3.07 1.39; Br 0.86 11.12 1.42; Br 5.48 6.52 2.13; Br 9.65 10.39 2.10; Br 12.93 7.15 1.92"}}, {"copies": 12, "per_nm²": 8.2, "each_further_copy_eV": {"rev-vdW-DF2": -1.3, "r²SCAN+rVV10": -1.45, "optB88-vdW": -1.29, "RPBE": -0.6, "range": "0.85 eV, 73% of their mean size (0.16 eV without RPBE)", "signs": "agree"}, "mean_of_all_copies_eV": {"rev-vdW-DF2": -1.89, "r²SCAN+rVV10": -2.04, "optB88-vdW": -1.92, "RPBE": -1.45}, "in_rev-vdW-DF2": {"copies_by_their_bonds": {"Br to 2 Al": 6, "Br to 2 Al and 1 Zr": 4, "Br to 1 Al": 2}, "bonds_to_the_slab_Å": {"Br–Al": "2.36 to 2.71", "Br–Zr": "2.83 to 2.87"}, "to_the_nearest_other_copy_Å": "3.33 to 3.58", "mean_bader_charge_e": -0.76, "work_function_eV": 4.98, "largest_move_of_a_slab_atom_Å": 0.38, "the_last_copy_is_bonded": "Br to 2 Al", "the_last_copy's_wavenumbers_cm-1": "77 98 155", "structure_Å": "Br 1.97 2.25 2.12; Br 8.45 3.61 1.82; Br 4.19 10.36 2.21; Br 8.88 6.94 1.34; Br 7.22 0.38 1.86; Br 5.14 3.13 1.34; Br 0.91 11.02 1.40; Br 5.41 6.61 2.14; Br 10.87 1.23 1.40; Br 1.63 7.75 2.22; Br 9.70 10.11 2.12; Br 11.66 4.90 1.86"}}, {"copies": 14, "per_nm²": 9.5, "each_further_copy_eV": {"rev-vdW-DF2": -0.92, "r²SCAN+rVV10": -1.08, "optB88-vdW": -0.86, "RPBE": -0.17, "range": "0.91 eV, 120% of their mean size (0.22 eV without RPBE)", "signs": "agree"}, "mean_of_all_copies_eV": {"rev-vdW-DF2": -1.75, "r²SCAN+rVV10": -1.9, "optB88-vdW": -1.77, "RPBE": -1.27}, "in_rev-vdW-DF2": {"copies_by_their_bonds": {"Br to 2 Al": 6, "Br to 2 Al and 1 Zr": 6, "Br to 1 Al": 2}, "bonds_to_the_slab_Å": {"Br–Al": "2.39 to 2.66", "Br–Zr": "2.79 to 2.85"}, "to_the_nearest_other_copy_Å": "3.24 to 3.36", "mean_bader_charge_e": -0.74, "work_function_eV": 4.92, "largest_move_of_a_slab_atom_Å": 0.24, "the_last_copy_is_bonded": "Br to 2 Al and 1 Zr", "the_last_copy's_wavenumbers_cm-1": "122 141 163", "structure_Å": "Br 3.55 8.83 1.81; Br 5.33 12.02 2.18; Br 6.80 9.22 1.31; Br 2.00 2.02 2.18; Br 11.32 4.38 1.80; Br 5.96 6.05 2.19; Br 8.16 2.60 2.17; Br 5.06 2.97 1.27; Br 0.32 7.64 1.76; Br 1.04 10.95 1.35; Br 2.69 5.30 1.38; Br 9.14 6.85 1.35; Br 9.89 10.14 2.17; Br 10.96 1.13 1.31"}}, {"copies": 15, "per_nm²": 10.2, "each_further_copy_eV": {"rev-vdW-DF2": -0.82, "r²SCAN+rVV10": -0.91, "optB88-vdW": -0.75, "RPBE": 0.06, "range": "0.97 eV, 153% of their mean size (0.16 eV without RPBE)", "signs": "differ, but only by RPBE's"}, "mean_of_all_copies_eV": {"rev-vdW-DF2": -1.69, "r²SCAN+rVV10": -1.84, "optB88-vdW": -1.7, "RPBE": -1.18}, "in_rev-vdW-DF2": {"copies_by_their_bonds": {"Br to 2 Al": 9, "Br to 2 Al and 1 Zr": 6}, "bonds_to_the_slab_Å": {"Br–Al": "2.51 to 2.60", "Br–Zr": "2.84"}, "to_the_nearest_other_copy_Å": "3.32 to 3.39", "mean_bader_charge_e": -0.75, "work_function_eV": 4.77, "largest_move_of_a_slab_atom_Å": 0.22, "the_last_copy_is_bonded": "Br to 2 Al", "the_last_copy's_wavenumbers_cm-1": "96 134 141", "structure_Å": "Br 1.99 2.02 2.17; Br 8.43 3.64 1.77; Br 4.24 11.72 1.77; Br 9.15 6.90 1.36; Br 7.67 0.40 1.77; Br 5.17 2.86 1.36; Br 0.99 10.95 1.36; Br 5.96 6.06 2.17; Br 10.93 1.18 1.36; Br 0.27 7.68 1.77; Br 9.93 10.10 2.17; Br 11.65 4.44 1.77; Br 2.77 5.22 1.36; Br 6.75 9.26 1.36; Br 3.49 8.49 1.77"}}], "denser_layers": "With 16 copies PET-MAD's relaxations left no such layer: one of the slab's atoms left its site (18 starts); a copy rose out of contact with the slab (14 starts). DFT didn't try that count. So the last row is where the search ended, and a real layer may saturate before or after it.", "whether_the_methods_agree_on_further_copies": {"margin_eV": 0.05, "on_each_member's_sign": {"agree": 7, "disagree": 1}, "on_each_pair's_order": {"agree": 28, "disagree": 0}}, "run_times": ["a search for a fragment's layers with the learned potential PET-MAD (102 atoms): 1,900 s on 16 vCPUs (Intel Xeon).", "anneals by molecular dynamics, and relaxations with a learned potential, and not DFT, 8 runs (85 to 99 atoms): 94 to 123 s each on one shared H100.", "relaxations with a learned potential, and not DFT, 8 runs (85 to 99 atoms): 1 to 2 s each on one shared H100.", "rev-vdW-DF2 relaxation of a slab in our DFT code, 32 runs (84 to 99 atoms): 34 to 252 s each on 16 vCPUs (AMD EPYC, Intel Xeon).", "rev-vdW-DF2 single point on a slab in our DFT code, with a search for lower electronic states, 10 runs (84 to 99 atoms): 63 to 443 s each on 16 vCPUs (AMD EPYC, Intel Xeon).", "r²SCAN+rVV10 single point on a slab in our DFT code, with a search for lower electronic states, 9 runs (84 to 99 atoms): 99 to 408 s each on 16 vCPUs (AMD EPYC, Intel Xeon).", "optB88-vdW single point on a slab in our DFT code, with a search for lower electronic states, 9 runs (84 to 99 atoms): 46 to 144 s each on 16 vCPUs (AMD EPYC, Intel Xeon).", "RPBE single point on a slab in our DFT code, with a search for lower electronic states, 9 runs (84 to 99 atoms): 29 to 84 s each on 16 vCPUs (AMD EPYC, Intel Xeon).", "rev-vdW-DF2 force constants of an adsorbate by finite differences in our DFT code, 8 runs (85 to 99 atoms): 63 to 392 s each on 16 vCPUs (AMD EPYC, Intel Xeon)."]}